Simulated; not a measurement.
{"formula": "PbEu(OH)2Br2", "space_group": "Cm", "property": "orbital make-up of the electronic states", "method": {"name": "r²SCAN, with Löwdin's projections of the states", "program": "our DFT code", "known_error": "In our tests on 61 crystals, our DFT code and VASP agreed within 0.05 eV on a centre and 1 point on a share nine times in ten, but another choice of orbitals often changes a share by 10 to 60% of itself, and typically moves a centre by 0.1 eV, or by 0.3 for an early metal's d and 0.7 for a metal's p."}, "notes": ["Our DFT code projects the states on free atoms' orbitals, made orthogonal by Löwdin's method, and our own script averages over energy, so counts and shares are approximate.", "A shell's centre is the mean energy of the middle 80% of its filled states, over all its element's atoms, and its marks are the means around their 10% and 90% points. Its count includes its share of the bonds, so a formally empty shell has one too.", "Energies are from the valence-band top, and states are counted down to −12 eV, or −17 for Pb 6s. A shell may have gaps between its marks, so its centre is a mean and needn't be a level. Weight in a distant band can pull a mark far out, and the centre too.", "The shares of the highest filled and the lowest empty state are means over any states that are degenerate with them. Those within 0.3 eV can differ, since a flatter band nearby can outweigh that state.", "The rest of the states lies in shells that aren't named, such as most elements' outer s, or in no orbital, as between the atoms. Most metals' empty p shells aren't projected on, so their neighbours' counts and shares take in part of that weight.", "The d shell of Eu is wide enough to take in part of the neighbours' states, so its weight in the filled states can be too high.", "These states are calculated without spin–orbit coupling, which would split Br 4p, Eu 4f and Pb 6p, and could mix or swap the make-up of the band edges.", "The remaining notes are on the crystal's structure and ground state.", "r²SCAN can make the volume of a compound of divalent Eu 5% too small.", "r²SCAN puts europium's filled 4f states too high, so the real gap may be much wider than r²SCAN's.", "With spin–orbit coupling a gap in r²SCAN is usually too narrow, so it needn't be nearer the real one than the gap without.", "r²SCAN can choose the wrong magnetic order, or give one to a crystal that really has none."], "caution": "Some of these results are doubtful; see the notes after them.", "values": {"filled_shells": {"Pb 6s": {"electrons_per_atom": 1.8, "centre_eV": -9.08, "lower_mark_eV": -10.8, "upper_mark_eV": -3.9}, "Pb 6p": {"electrons_per_atom": 1.0, "centre_eV": -6.0, "lower_mark_eV": -8.1, "upper_mark_eV": -4.3}, "Eu 5d": {"electrons_per_atom": 0.9, "centre_eV": -5.72, "lower_mark_eV": -9.4, "upper_mark_eV": -4.0}, "Eu 4f": {"electrons_per_atom": 7.0, "centre_eV": -0.11, "lower_mark_eV": -0.2, "upper_mark_eV": 0.0}, "O 2p": {"electrons_per_atom": 4.9, "centre_eV": -6.51, "lower_mark_eV": -9.6, "upper_mark_eV": -4.5}, "H 1s": {"electrons_per_atom": 0.3, "centre_eV": -8.96, "lower_mark_eV": -10.3, "upper_mark_eV": -8.0}, "Br 4p": {"electrons_per_atom": 5.4, "centre_eV": -4.84, "lower_mark_eV": -6.0, "upper_mark_eV": -4.0}}, "shares_within_0.3_eV_of_the_valence_band_top_percent": {"Eu 4f": 98}, "shares_within_0.3_eV_of_the_conduction_band_bottom_percent": {"Pb 6p": 66, "Eu 4f": 9, "Eu 5d": 6, "Br 4p": 5, "O 2p": 2, "Pb 6s": 1, "the rest": 11}, "shares_of_the_highest_filled_state_percent": {"Eu 4f": 97, "Eu 5d": 1, "O 2p": 1, "Br 4p": 1}, "shares_of_the_lowest_empty_state_percent": {"Pb 6p": 51, "Eu 4f": 30, "Eu 5d": 5, "Br 4p": 2, "O 2p": 1, "the rest": 9}, "other_spins_edge_below_the_valence_band_top_eV": 3.6, "other_spins_edge_above_the_conduction_band_bottom_eV": 0.04, "top_and_bottom_have_opposite_spins": false}, "structure": {"cell": {"a": 11.528, "b": 4.058, "c": 7.467, "beta": 118.53}, "sites": [["Pb", "2a", 0, 0, 0], ["Eu", "2a", 0.3469, 0, 0.4918], ["O", "2a", 0.3797, 0, 0.8469], ["O", "2a", 0.9731, 0, 0.6672], ["H", "2a", 0.0547, 0, 0.6601], ["H", "2a", 0.3071, 0, 0.8773], ["Br", "2a", 0.6197, 0, 0.4571], ["Br", "2a", 0.7632, 0, 0.1065]], "relaxed_in": "r²SCAN", "starting_structure": "a calculated one from the Open Quantum Materials Database"}, "ground_state": {"method": "r²SCAN", "program": "our DFT code", "energy_above_hull_meV_per_atom": 0, "magnetic_order": "ferromagnetic", "kind_of_order_is_decided_in_this_method": false}, "notes_on_the_results": {"notes": ["What a shell has below the lowest energy that is counted, as in the 2s bands of N, O and F, is left out, so its count can be short. That limit may run through a band here, so the marks and centres of H 1s may depend on it.", "The remaining notes are on the crystal's structure and ground state.", "Going by its formulas, the lowest mixture of competing phases holds more trivalent Eu than the crystal does. r²SCAN binds that ion too weakly, and so puts the crystal too low against that mixture.", "The magnetic order is undecided, since the lowest states are too close to rank with confidence."]}, "run_times": {"this_property": ["Our DFT code, r²SCAN single point with density of states (8 atoms, 8×8×8 k-mesh, 16×16×16 k-mesh for the density of states, spin-polarised): 1.7 min on 16 vCPUs (AMD EPYC)."]}}